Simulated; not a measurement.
{"formula": "BiTaO4", "space_group": "Pnna", "property": "point defect", "of": {"defect": "Bi on Ta's site"}, "method": {"name": "HSE06 supercell at one k-point, with the atoms held where r²SCAN left them after a search in PBEsol, and corrected for its size", "program": "VASP 6.6.1, with our DFT code for the band gap and the permittivities, and pydefect 0.10.1 for the correction", "known_error": "This sort of defect wasn't checked systematically, but donors' levels deeper than 0.1 eV were 0.3 eV from measured ones on average, and anion vacancies' 0.5 eV."}, "notes": ["Charges from +2 to −2 were calculated, in a supercell of 96 atoms whose images lie 11.3 Å apart. There, at one mean-value k-point, away from Γ, VASP relaxed 17 defect structures with PBEsol, and then, with r²SCAN, the best at each charge that the defect held. A relaxation stops, often at its first step in the second functional, once it is predicted to gain under 4 meV more in the first or 8 meV in the second, and that gain is counted. One that runs out of steps may have up to 50 meV left. The size correction (after Kumagai and Oba) uses a static permittivity of 30 to 112 by axis.", "An electron that might trap itself beside it wasn't sought. This Bi has no valence electron left to give once the defect's charge is 0, so at +2 the further holes are on the host's atoms. Only the nearest neighbours are listed, so longer bonds may be left out.", "The remaining notes are on the crystal's structure and ground state.", "With spin–orbit coupling a gap in r²SCAN is usually too narrow, so it needn't be nearer the real one than the gap without."], "caution": "Some of these results are doubtful; see the notes after them.", "structure": {"cell": {"a": 5.66, "b": 11.801, "c": 4.985}, "sites": [["Bi", "4c", 0.25, 0, 0.2209], ["Ta", "4d", 0.6361, 0.25, 0.25], ["O", "8e", 0.0849, 0.0977, 0.9123], ["O", "8e", 0.1435, 0.6959, 0.0058]], "relaxed_in": "r²SCAN", "starting_structure": "a measured one from the Crystallography Open Database"}, "values": {"host_band_gap_eV": 4.45, "stable_charges": [2, 0, -2], "transition_levels": [{"charges": "+2/0", "above_valence_band_eV": 0.34, "below_conduction_band_eV": 4.11}, {"charges": "0/-2", "above_valence_band_eV": 2.25, "below_conduction_band_eV": 2.21}]}, "ground_state": {"method": "r²SCAN", "program": "our DFT code", "energy_above_hull_meV_per_atom": 0, "magnetic_order": "none"}, "notes_on_the_results": {"notes": ["VASP then ran HSE06 on six of the defect's structures and on the perfect cell, with the atoms held. Those are the states that were stable in r²SCAN or might become so, and the hybrid hasn't tested any other charge. The valence-band top is the perfect cell's highest level, moved by r²SCAN's step from its k-point to the true top, and the gap of 4.5 eV is HSE06's by our DFT code. These values leave out spin–orbit coupling, which narrows the ground state's gap by 0.27 eV.", "As the Fermi level rises through the gap, the defect's charge goes from +2 to 0, then −2. (+2/0) lies 0.34 eV above the valence-band top and 4.11 eV below the conduction-band bottom. It takes more than one electron at once (negative U), and there the charge +1 lies 0.16 eV higher. (0/−2) lies 2.25 eV above the valence-band top and 2.21 eV below the conduction-band bottom. It takes more than one electron at once (negative U), and there the charge −1 lies 0.22 eV higher.", "Counting from the valence-band top, the study from r²SCAN's energies, in the same gap, has (+2/0) at 0.29 eV; (0/−2) at 2.29 eV.", "At a charge of 0, it has 6 O at 2.07 to 2.15 Å, where Ta had 6 O at 1.89 to 2.10 Å. At a charge of −2, it has 6 O at 2.23 to 2.36 Å, where Ta had 6 O at 1.89 to 2.10 Å. At a charge of +2, it has 6 O at 2.05 to 2.19 Å, where Ta had 6 O at 1.89 to 2.10 Å, and lies 0.3 Å off the site, and 2 O atoms have moved 0.8 Å off their sites, and two O have formed a bond of 1.56 Å.", "At a charge of +1, HSE06 leaves a force of 1.0 eV/Å, net of any in the perfect cell, on an atom of a localised state that misses being stable by 0.16 eV, so that state might gain up to some tenths of an eV by relaxing.", "In the study in r²SCAN, the last hole at a charge of +2 is bound hardly more deeply, if at all, than one that traps itself in the perfect crystal, which gains 0.42 eV with its self-interaction avoided. So it may belong or pass to the host, and that charge may not be stable. In such a compound of Bi and Ta, HSE06's gap may be too wide as well as too narrow, and the levels' depths err with it.", "The remaining notes are on the crystal's structure and ground state.", "Without spin–orbit coupling, a wide gap in r²SCAN of an oxide of Bi is typically within about 10% of the measured edge of absorption."]}, "run_times": {"this_property": ["Our DFT code, r²SCAN single point (24 atoms, 24 k-points): 12 s on 4 vCPUs (AMD EPYC).", "Our DFT code, HSE06 single point with band energies (24 atoms, 18 k-points, bands at 3 k-points): 68 s on 16 vCPUs (AMD EPYC).", "Our DFT code, r²SCAN single point with band energies (24 atoms, 64 k-points, bands at 4 k-points): 22 s on 4 vCPUs (AMD EPYC).", "Our DFT code, r²SCAN DFPT Γ-point phonons, permittivity and Born charges with their ground state (24 atoms, 24 k-points, further k-points of its own for the field's response): 68 s on 16 vCPUs (AMD EPYC).", "Our DFT code, r²SCAN DFPT Γ-point phonons with their ground state (24 atoms, 120 k-points): 2.3 min on 16 vCPUs (AMD EPYC).", "pydefect, finite-size charge corrections, 27 runs: 2 to 5 s each on 4 vCPUs, summing to 76 s.", "Its runs, timed or not, include those on the perfect crystal, and the semilocal search for the defect's structures."]}}